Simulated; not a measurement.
{"formula": "CsFeO4", "space_group": "Pnma", "property": "band gap", "method": {"name": "HSE06, without phonons or spin–orbit coupling", "program": "dft", "known_error": "In our tests on 44 magnetic insulators of 3d metals, HSE06 missed the measured gap, mostly an edge of absorption, by 0.7 eV on average, and was usually too wide."}, "notes": ["The least direct gap is taken within one spin.", "HSE06's band edges were sought on its k-mesh, at points where the ground state's bands lie at or near their edges, and where its own levels pointed to a narrower gap. So a place that symmetry doesn't fix is usually taken from those bands, and is only rough.", "HSE06 can hold up moments and open a false gap in a compound that is really a metal, as many with one d electron or a mixed valence are.", "Coordinates of k are in the reciprocal axes of the conventional cell.", "The remaining notes are on the crystal's structure and ground state.", "r²SCAN+U can choose the wrong magnetic order, or give one to a crystal that really has none."], "caution": "The crystal's structure or ground state is in some doubt; see the notes after the results.", "structure": {"cell": {"a": 10.039, "b": 5.686, "c": 7.956}, "sites": [["Cs", "4c", 0.1952, 0.25, 0.1494], ["Fe", "4c", 0.0405, 0.25, 0.7092], ["O", "4c", 0.1291, 0.25, 0.5417], ["O", "4c", 0.3842, 0.25, 0.8332], ["O", "8d", 0.075, 0.0205, 0.819]], "relaxed_in": "r²SCAN+U (U = 2.5 eV on Fe)", "starting_structure": "a guess, made by putting other elements into another crystal's structure, and relaxing or resizing it with learned potentials"}, "values": {"band_gap_eV": 1.75, "gap_type": "indirect, but nearly direct", "valence_top_at": "Γ", "conduction_bottom_at": "near k = (0, 0, 0.4)", "least_direct_gap_eV": 1.77, "least_direct_gap_at": "Γ", "sizes_of_the_largest_moments_within_atomic_spheres_μB": {"Fe": 0.81, "O": 0.22}}, "ground_state": {"method": "r²SCAN+U", "program": "dft", "energy_above_hull_meV_per_atom": 351, "band_gap_eV": 0.3, "magnetic_order": "ferromagnetic"}, "notes_on_the_results": {"notes": ["Both edges belong to the majority spin.", "The remaining notes are on the crystal's structure and ground state.", "In its magnetic order, a distortion shifts atoms by up to 0.03 Å, which is averaged out in the structure that is given."]}, "run_times": {"this_property": ["HSE06 single point with band energies (24 atoms, 16 k-points, bands at 8 k-points, spin-polarised): 3.5 min on 16 vCPUs (Intel Xeon)."]}}